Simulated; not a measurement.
{"formula": "ZnBeSi2N4", "space_group": "I-4", "property": "electric field gradients and quadrupole couplings", "method": {"name": "r²SCAN", "program": "dft", "known_error": "In our tests on 74 crystals, 83 quadrupole couplings of various elements lay typically 10% from the measured ones, and within 25% four times in five, though small ones can be far off."}, "notes": ["The gradients are for atoms at rest. Vzz is the tensor's principal value of largest size. A coupling is the size of eQVzz/h, for the isotope's tabulated quadrupole moment Q (Stone, IAEA, INDC(NDS)-0833, 2021). A site's number counts its element's sites in the structure's order.", "The remaining notes are on the crystal's structure and ground state.", "The gap in r²SCAN is typically 20 to 30% too narrow, by our tests."], "structure": {"cell": {"a": 4.24, "c": 8.256}, "sites": [["Zn", "2a", 0, 0, 0], ["Be", "2c", 0, 0.5, 0.25], ["Si", "2b", 0, 0, 0.5], ["Si", "2d", 0, 0.5, 0.75], ["N", "8g", 0.219, 0.2311, 0.6336]], "relaxed_in": "r²SCAN", "starting_structure": "a calculated one from the Open Quantum Materials Database"}, "values": {"sites": {"Zn": {"Vzz_1e21_V_per_m2": 1.23, "asymmetry": 0.0, "isotope": "67Zn", "quadrupole_coupling_size_MHz": 3.61, "highest_NQR_line_MHz": 1.08}, "Be": {"Vzz_1e21_V_per_m2": 0.192, "asymmetry": 0.0, "isotope": "9Be", "quadrupole_coupling_size_MHz": 0.246, "highest_NQR_line_MHz": 0.123}, "Si1": {"Vzz_1e21_V_per_m2": -2.21, "asymmetry": 0.0}, "Si2": {"Vzz_1e21_V_per_m2": 0.87, "asymmetry": 0.0}, "N": {"Vzz_1e21_V_per_m2": 1.61, "asymmetry": 0.77, "Vzz_axis": "at 50° to its shortest bond (to Si)", "isotope": "14N", "quadrupole_coupling_size_MHz": 0.796, "highest_NQR_line_MHz": 0.75}}}, "ground_state": {"method": "r²SCAN", "program": "dft", "energy_above_hull_meV_per_atom": 51, "magnetic_order": "none"}, "notes_on_the_results": {"notes": ["By Löwdin's projections, N's p orbital along the axis of Vzz holds 1.45 electrons, and the two across it 1.57 each on average. These counts move charge from anions to cations, so they compare only between sites with like neighbours, and to about 0.03 electron. In our tests an imbalance of under 0.2 electron followed the gradient poorly."]}, "run_times": {"this_property": ["r²SCAN single point with electric field gradients (8 atoms, 600 k-points): 7 s on 4 vCPUs (AMD EPYC).", "r²SCAN single point (8 atoms, 600 k-points): 12 s on 4 vCPUs (AMD EPYC).", "Together these used 76 vCPU-seconds."]}}